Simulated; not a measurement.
{"formula": "AgV2O6", "space_group": "C2/c", "property": "band gap", "method": {"name": "HSE06, without phonons or spin–orbit coupling", "program": "dft", "known_error": "We have no test on such magnets, and in our tests on 44 magnetic insulators of 3d metals HSE06 missed the measured gap by 0.7 eV on average."}, "notes": ["Coordinates of k are in the reciprocal axes of the conventional cell.", "The remaining notes are on the crystal's structure and ground state.", "r²SCAN can choose the wrong magnetic order, or give one to a crystal that really has none."], "structure": {"cell": {"a": 10.997, "b": 9.182, "c": 5.803, "beta": 113.76}, "sites": [["Ag", "4e", 0, 0.1055, 0.25], ["V", "8f", 0.212, 0.4111, 0.2328], ["O", "8f", 0.1191, 0.0839, 0.6338], ["O", "8f", 0.1525, 0.4936, 0.9319], ["O", "8f", 0.1607, 0.2426, 0.2067]], "relaxed_in": "r²SCAN", "starting_structure": "a calculated one from the Alexandria database"}, "values": {"band_gap_eV": 1.79, "gap_type": "indirect", "valence_top_at": "zone-boundary point k = (1, 0, −0.5)", "conduction_bottom_at": "zone-boundary point k = (0, 0, 0.5)", "least_direct_gap_eV": 1.87, "least_direct_gap_at": "zone-boundary point k = (1, 0, −0.5)", "sizes_of_the_largest_moments_within_atomic_spheres_μB": {"Ag": 0.53}}, "ground_state": {"method": "r²SCAN", "program": "dft", "energy_above_hull_meV_per_atom": 59, "band_gap_eV": 0.49, "magnetic_order": "antiferromagnetic"}, "notes_on_the_results": {"notes": ["The remaining notes are on the crystal's structure and ground state.", "Another structure of this formula, one built by analogy with a form of CuV₂O₆, in space group P-1, lies 42 meV per atom below the crystal."]}, "run_times": {"this_property": ["HSE06 single point with band energies (18 atoms, 30 k-points, bands at 4 k-points, spin-polarised): 55 s on 16 vCPUs (AMD EPYC)."]}}